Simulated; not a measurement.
{"formula": "Zn2GaCr3Se8", "space_group": "R-3m", "property": "orbital make-up of the electronic states", "method": {"name": "r²SCAN, with Löwdin's projections of the states", "program": "our DFT code", "known_error": "In our tests on 61 crystals, our DFT code and VASP agreed within 0.05 eV on a centre and 1 point on a share nine times in ten, but another choice of orbitals often changes a share by 10 to 60% of itself, and typically moves a centre by 0.1 eV, or by 0.3 for an early metal's d and 0.7 for a metal's p."}, "notes": ["Our DFT code projects the states on free atoms' orbitals, made orthogonal by Löwdin's method, and our own script averages over energy, so counts and shares are approximate.", "A shell's centre is the mean energy of the middle 80% of its filled states, over all its element's atoms, and its marks are the means around their 10% and 90% points. Its count includes its share of the bonds, so a formally empty shell has one too.", "In our tests against measurement (in arXiv:1505.05245 and arXiv:2007.11150), r²SCAN put the d states of Zn and Cd 1.6 to 3.2 eV too high.", "Energies are from the valence-band top, and states are counted down to −17 eV. A shell may have gaps between its marks, so its centre is a mean and needn't be a level. Weight in a distant band can pull a mark far out, and the centre too.", "The shares of the highest filled and the lowest empty state are means over any states that are degenerate with them. Those within 0.3 eV can differ, since a flatter band nearby can outweigh that state.", "The rest of the states lies in shells that aren't named, such as most elements' outer s, or in no orbital, as between the atoms. Most metals' empty p shells aren't projected on, so their neighbours' counts and shares take in part of that weight.", "These states are calculated without spin–orbit coupling, which would split Se 4p.", "The remaining notes are on the crystal's structure and ground state.", "r²SCAN can choose the wrong magnetic order, or give one to a crystal that really has none."], "caution": "The crystal's structure or ground state is in some doubt; see the notes after the results.", "structure": {"cell": {"a": 7.477, "c": 18.322}, "sites": [["Zn", "6c", 0, 0, 0.376], ["Ga", "3a", 0, 0, 0], ["Cr", "9d", 0.5, 0, 0.5], ["Se", "6c", 0, 0, 0.2411], ["Se", "18h", 0.1551, 0.8449, 0.0879]], "relaxed_in": "r²SCAN", "starting_structure": "a calculated one from the Materials Project"}, "values": {"filled_shells": {"Zn 3d": {"electrons_per_atom": 10.0, "centre_eV": -6.87, "lower_mark_eV": -7.0, "upper_mark_eV": -6.5}, "Ga 4s": {"electrons_per_atom": 1.0, "centre_eV": -6.98, "lower_mark_eV": -13.7, "upper_mark_eV": -3.0}, "Ga 4p": {"electrons_per_atom": 1.8, "centre_eV": null, "lower_mark_eV": null, "upper_mark_eV": -1.6}, "Cr 3d": {"electrons_per_atom": 4.7, "centre_eV": -2.09, "lower_mark_eV": -4.5, "upper_mark_eV": -1.0}, "Se 4p": {"electrons_per_atom": 4.7, "centre_eV": -2.72, "lower_mark_eV": -5.3, "upper_mark_eV": -0.8}}, "shares_within_0.3_eV_of_the_valence_band_top_percent": {"Se 4p": 87, "Cr 3d": 8, "Zn 3d": 1, "Ga 4p": 1, "the rest": 3}, "shares_within_0.3_eV_of_the_conduction_band_bottom_percent": {"Ga 4s": 31, "Cr 3d": 26, "Se 4p": 25, "Ga 4p": 1, "the rest": 17}, "shares_of_the_highest_filled_state_percent": {"Se 4p": 96, "Zn 3d": 1, "the rest": 2}, "shares_of_the_lowest_empty_state_percent": {"Ga 4s": 35, "Se 4p": 23, "Cr 3d": 21, "the rest": 21}}, "ground_state": {"method": "r²SCAN", "program": "our DFT code", "energy_above_hull_meV_per_atom": 34, "magnetic_order": "antiferromagnetic"}, "notes_on_the_results": {"notes": ["Part of Ga 4p lies far down, among the s bands, which pull its lower mark down to −13.3 eV, and can pull its centre too, which comes out at −6.66 eV, so neither is given as a value.", "The remaining notes are on the crystal's structure and ground state.", "Without a U, the gap in r²SCAN of a compound with moments on an open d shell can be several times too narrow."]}, "run_times": {"this_property": ["Our DFT code, r²SCAN single point with density of states (28 atoms, 5×5×5 k-mesh, 9×9×9 k-mesh for the density of states, spin-polarised): 1.8 min on 16 vCPUs (AMD EPYC)."]}}